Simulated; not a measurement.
{"material": "A free film of polar orthorhombic (Pca2₁) HfO2 with (001) faces, 6 layers of cations thick, at its crystal's own lattice, with 1 × (O²⁻ added on the polarisation's positive face and O²⁻ taken off on its negative one) in the cell", "series": ["A free film of polar orthorhombic (Pca2₁) HfO2 with (001) faces, 6 layers of cations thick, at its crystal's own lattice. What changes is what cancels the polarisation's bound charge.", "A free film of a compound in the phase polar orthorhombic (Pca2₁) with (001) faces, 6 layers of cations thick, at its crystal's own lattice, with 1 × (O²⁻ added on the polarisation's positive face and O²⁻ taken off on its negative one) in the cell. What changes is the compound."], "method": "Plane-wave PAW DFT in VASP 6.6.1, with static nuclei and a 600 eV cutoff, on a neutral periodic film of Hf12O24 with 14 Å of vacuum and a dipole correction. It was cut from the crystal's r²SCAN+rVV10 structure (indexed on a cell of 5.225, 5.015 and 5.038 Å at 90.0°, 90.0° and 90.0°), with a face of 5.015 × 5.225 Å at 90.0°. Energies are on a 2×2 k-mesh that is shifted off Γ. Levels are on a 2×2 one with Γ, which can miss a band's edge, and so are HSE06's energies, as differences from r²SCAN+rVV10's. One-shot HSE06 is HSE06's energy and levels on r²SCAN+rVV10's orbitals, without self-consistency. There is no vibrational energy, substrate or electrode. The learned potential PET-MAD, with an electrostatic term of ours, relaxed 738 arrangements of a face on 1 cut of the crystal, with the inside held, and then 40 whole films. It also relaxed 1 start made from the forms that like films take at another thickness or strain, in a smaller cell or in a like compound. With steps from PET-MAD, r²SCAN+rVV10 relaxed 2 structures, and this is the lowest. The others ended +1.21 eV from it. One that only DFT keeps may have little or no barrier against leaving its phase. No larger cell was searched, and no other phase unless this film or a like one fell into it. Every atom was free, with no symmetry. The other functionals' values are single points on that structure and on its crystal's. By our own marks, a film keeps its phase if at most a twentieth of its middle layers' bonds break, as few are new, and as vectors they lie within 0.35 Å of the crystal's on average. A bond that moves by over 1.2 Å counts as broken.", "known_errors": ["We have no measured energy for this sort of ending.", "The crystals' ionisation energies in HSE06, one-shot or self-consistent, against 9 from photoemission on oxides and GaN: 7% off on average (our mark is 10%), and 3 are too large in size; the changes between them are 71% off (mark 50%), and 24 of 27 go the right way. This missed our marks.", "A search with twice the effort, from another seed, found a lower form, by over 0.02 J/m², in 3 of 34 films with an ending or moved ions that keep their phase. The largest gain was 0.09 J/m², or 8% of their mean surface energy.", "The records give the forms so found, but a film with no such start may have missed as much.", "In PBEsol, Quantum ESPRESSO's energies for each area differ from VASP's by 1.1% on average, in 82 of our bare films.", "On average over the 348 of our bare HfO2 films that had both, one-shot HSE06 differs from self-consistent HSE06 by 0.3% in the energy for each area, +0.05 eV (+0.6%) in the ionisation energy and +0.13 eV (+2.5%) in the gap.", "Another code, our DFT code, with its own PAW files, puts the polar, antipolar and tetragonal crystals' r²SCAN+rVV10 energies over the monoclinic's within 2.1 meV per cation of VASP's, and within 3.5%."], "doubts": ["Some of these results are doubtful; see the notes after them."], "thickness_at_the_crystal's_density_nm": 1.51, "r²SCAN+rVV10_phase": "Of the 42 bonds that its middle has as cut, it has broken 6, and it has made 3 new. As vectors they lie 0.56 Å from the crystal's. The coordination there is 6.6. So it has left its phase, as it was cut. Of the compound's crystals that we calculated, each turned and strained to fit, the nearest to its middle is monoclinic (P2₁/c), with the atoms a root-mean-square 0.07 Å off, and the next is non-polar orthorhombic (Pbcn), at 0.39 Å.", "energies": {"about": "The film's energy over that of its crystal, for the area of its two faces, so it's their mean.", "excess_energy_J_per_m2": {"r²SCAN+rVV10": 1.891, "r²SCAN": 1.569, "PBEsol": 1.498, "LDA": 1.812, "one-shot HSE06": 1.383, "HSE06": 1.376, "spread_as_percent_of_the_main_value": 27}, "the_compound's_usual_phase": "monoclinic (P2₁/c)", "the_film's_energy_over_that_phase's_crystal_meV_per_cation": {"r²SCAN+rVV10": 560.1, "r²SCAN": 489.4, "PBEsol": 468.2, "LDA": 542.4, "one-shot HSE06": 448.7, "HSE06": 447.5}, "its_own_crystal's_part_of_that_meV_per_cation": {"r²SCAN+rVV10": 44.8, "r²SCAN": 61.7, "PBEsol": 60.0, "LDA": 48.6, "one-shot HSE06": 71.9, "HSE06": 72.4}, "energy_of_the_change_from_the_bare_film_eV": {"for": "each pair of charges", "r²SCAN+rVV10": 0.0, "r²SCAN": -0.001, "PBEsol": 0.0, "LDA": 0.002, "one-shot HSE06": -0.001, "HSE06": 0.0, "methods_agree_on_the_sign": "too close to tell"}}, "r²SCAN+rVV10_stress": {"about": "The film's stress beyond its crystal's, as the mean of its two faces. It's positive where a face would shrink, and x is along the cell's first axis.", "excess_stress_N_per_m": {"xx": 0.81, "yy": 4.67, "xy": 5.64}}, "r²SCAN+rVV10_polarisation": {"the_crystal's_bound_charge_by_formal_charges": "0.91 e on each face of the cell (56 μC/cm²), positive on the bottom", "opposite_charge_of_the_moved_ions_e": 2}, "levels_eV": {"the_top's_vacuum_over_the_bottom's": {"r²SCAN+rVV10": 0.0, "r²SCAN": 0.0, "PBEsol": 0.0, "LDA": 0.0, "HSE06": 0.0}, "about_the_edges": "Against the vacuum beside each face. The film's own edges are its last filled and first empty levels, wherever in the film they lie.", "the_film's_own_edges": {"r²SCAN+rVV10": {"top": {"ionisation_energy": 7.43, "electron_affinity": 3.2}, "bottom": {"ionisation_energy": 7.43, "electron_affinity": 3.2}, "gap": 4.22}, "one-shot HSE06": {"top": {"ionisation_energy": 8.19, "electron_affinity": 2.76}, "bottom": {"ionisation_energy": 8.19, "electron_affinity": 2.76}, "gap": 5.43}, "HSE06": {"top": {"ionisation_energy": 8.14, "electron_affinity": 2.83}, "bottom": {"ionisation_energy": 8.14, "electron_affinity": 2.83}, "gap": 5.3}}}, "r²SCAN+rVV10_structure": {"about": "Coordinations are Hoppe's effective ones, with their weighted bond lengths. An anion's charge is Bader's, with its hydrogens'. A face's anions are those down to 1.2 Å under its outer layer of cations.", "space_group_within_0.05_A": "P-1", "its_cut_leaves_two_like_faces": false, "the_crystal": {"coordination": 6.8, "bond_A": 2.131, "bader_charge_e": 2.66, "anions": ["4 O on 3 cations at 2.10 Å, -1.32 e", "4 O on 4 cations at 2.17 Å, -1.34 e"]}, "layers_of_cations_from_the_top": {"coordination": [4.9, 6.4, 6.6, 6.6, 6.4, 4.9], "bond_A": [2.053, 2.113, 2.119, 2.119, 2.113, 2.053], "bader_charge_e": [2.59, 2.65, 2.65, 2.65, 2.65, 2.59]}, "spacings_between_them_A": [2.634, 2.622, 2.616, 2.622, 2.634], "their_changes_from_the_crystal's_percent": [4.6, 4.1, 3.8, 4.1, 4.6], "each_face's_anions_and_any_foreign_ones_inside": {"top": ["2 O on 2 cations at 2.03 Å, -1.28 e", "1 O on 3 cations at 2.04 Å, -1.27 e", "1 O on 4 cations at 2.23 Å, -1.36 e"], "bottom": ["2 O on 2 cations at 2.03 Å, -1.28 e", "1 O on 3 cations at 2.04 Å, -1.27 e", "1 O on 4 cations at 2.23 Å, -1.36 e"]}, "cell_A": [[5.015, 0.0, 0.0], [0.0, 5.225, 0.0], [0.0, 0.0, 29.2]], "fractional_positions": {"O": "0.7059 0.7945 0.7605; 0.1537 0.3088 0.7478; 0.2255 0.8013 0.7036; 0.6146 0.2468 0.6894; 0.6932 0.7300 0.6727; 0.0683 0.1699 0.6535; 0.1702 0.6721 0.6158; 0.5305 0.2437 0.5955; 0.6280 0.7597 0.5846; 0.9855 0.3306 0.5624; 0.0944 0.8314 0.5272; 0.4496 0.2568 0.5048; 0.5496 0.7408 0.4952; 0.9048 0.1663 0.4728; 0.0137 0.6671 0.4376; 0.3712 0.2379 0.4154; 0.4687 0.7540 0.4045; 0.8290 0.3256 0.3842; 0.9310 0.8279 0.3465; 0.3060 0.2677 0.3273; 0.3846 0.7509 0.3106; 0.7736 0.1964 0.2964; 0.8456 0.6888 0.2522; 0.2933 0.2032 0.2395", "Hf": "0.4668 0.5474 0.7290; 0.9262 0.0343 0.7206; 0.4029 0.9547 0.6412; 0.8413 0.4540 0.6280; 0.3239 0.5432 0.5517; 0.7569 0.0416 0.5378; 0.2424 0.9560 0.4622; 0.6753 0.4544 0.4483; 0.1579 0.5437 0.3720; 0.5963 0.0430 0.3588; 0.0730 0.9635 0.2794; 0.5324 0.4504 0.2710"}}, "notes_on_the_results": {"doubts": ["This film has left the phase that it was cut from, so its values are those of what it became, and its energy for each area isn't that phase's surface energy. ", "The bare film leaves this phase, so the energy of the change from it includes that, and is only rough. "]}, "run_times": ["a crystal's r²SCAN+rVV10 relaxation in VASP, with steps from PET-MAD, 6 runs (12 atoms): 264 to 519 s each on 8 vCPUs (AMD EPYC).", "a search of the faces with the learned potential PET-MAD, 5 runs (36 atoms): 162 to 597 s each on 16 vCPUs (AMD EPYC, Intel Xeon).", "a film's r²SCAN+rVV10 relaxation in VASP, with steps from PET-MAD, 14 runs (36 atoms): 500 to 4,364 s each on 16 vCPUs (AMD EPYC, Intel Xeon).", "relaxations with the learned potential PET-MAD, 3 runs (36 atoms): 34 to 85 s each on 8 vCPUs (AMD EPYC, Intel Xeon).", "a film's single points in VASP, in r²SCAN+rVV10, r²SCAN, PBEsol and the LDA, with Bader's charges by critic2, 2 runs (36 atoms): 438 to 592 s each on 16 vCPUs (AMD EPYC, Intel Xeon).", "a film's one-shot HSE06 single point in VASP, after one in r²SCAN+rVV10, 2 runs (36 atoms): 302 to 392 s each on 16 vCPUs (AMD EPYC).", "a film's HSE06 single point in VASP, after one in r²SCAN+rVV10, 2 runs (36 atoms): 1,267 to 1,346 s each on 32 vCPUs (AMD EPYC, Intel Xeon).", "a crystal's single points in VASP, in r²SCAN+rVV10, r²SCAN, PBEsol and the LDA, with Bader's charges by critic2, 2 runs (12 atoms): 144 to 257 s each on 8 vCPUs (AMD EPYC).", "a crystal's one-shot HSE06 single point in VASP, after one in r²SCAN+rVV10, 3 runs (12 atoms): 109 to 135 s each on 8 vCPUs (AMD EPYC).", "a crystal's HSE06 single point in VASP, after one in r²SCAN+rVV10 (12 atoms): 427 s on 16 vCPUs (AMD EPYC).", "a crystal's HSE06 single point in VASP, after one in r²SCAN+rVV10, 2 runs (12 atoms): 583 to 599 s each on 32 vCPUs (AMD EPYC).", "a crystal's r²SCAN+rVV10 relaxation in VASP, with steps from PET-MAD, 3 runs (12 to 24 atoms): 415 to 482 s each on 16 vCPUs (AMD EPYC).", "a crystal's single points in VASP, in r²SCAN+rVV10, r²SCAN, PBEsol and the LDA, with Bader's charges by critic2 (12 atoms): 176 s on 16 vCPUs (AMD EPYC).", "a film's relaxation in VASP, with steps from PET-MAD, with no result: 3,354 s on 16 vCPUs (Intel Xeon)."]}